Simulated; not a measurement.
{"film": "CuAl", "face": "η₂-CuAl(001)", "precursor": "Cu(hfac)(vtms)", "co_reactants": ["Al(CH3)3", "H2"], "abbreviations": {"vtms": "vinyltrimethylsilane, SiC5H12", "Hhfac": "hexafluoroacetylacetone (enol), C5H2O2F6", "hfac": "hexafluoroacetylacetonate, C5HO2F6"}, "about": "A calculated cycle of thermal atomic layer deposition (ALD), in growth on one face of the film itself, so it says nothing of nucleation on another material. Its values are calculated, and use a measurement only where they say so. The precursor and the process may never have been tried, and volatility wasn't calculated. * marks an adsorbed species, (g) a gas and (s) a solid. Formulas show which atoms are joined, and no multiple bonds.", "caveat": "In rev-vdW-DF2's tests of this slab with Cl, CO and an adatom, a finer k-mesh than the energies' moved an energy of adsorption by up to 0.02 eV (1.6%), a wider cell (where the site was the same) by 0.01 eV (1.1%), and more held layers by 0.05 eV (3.6%), where the percentages are of those energies' mean size. The film is taken to be this form of the crystal, though it may grow in another, or be amorphous.", "series": ["Thermal ALD on η₂-CuAl(001) with Al(CH3)3 and then H2, in which the metal's precursor changes", "Thermal ALD on η₂-CuAl(001) from Cu(hfac)(vtms), in which the co-reactant changes", "Thermal ALD from Cu(hfac)(vtms) and Al(CH3)3 and then H2, in which the film or its face changes"], "conditions": "Cu(hfac)(vtms) at 10 Pa for 2 s, then Al(CH3)3 at 100 Pa for 10 s, then H2 at 100 Pa for 10 s, each followed by 5 s in vacuum. Single Al(CH3)3 units are in equilibrium with larger molecules, which are taken to land as such units with no barrier.", "method": {"slab": "The slab was cut from the crystal at rev-vdW-DF2's lattice (a = 12.064, b = 4.085, c = 6.914 Å), and is 11.3 Å thick, with its lowest 70% of atoms held and Al and Cu outermost. That cell is monoclinic, with β = 124.9°. In rev-vdW-DF2 it had the lowest surface energy of 43 endings of 6 low-index faces that aren't polar, each in its smallest cell, at chemical potentials midway between those of the film's equilibria with its two neighbouring solids.", "dft": "Plane-wave PAW DFT in our DFT code. Each adsorbed fragment and each step was calculated alone on a slab about 11 to 14 Å wide. Learned potentials proposed poses and paths, and rev-vdW-DF2 gave the structures and the adsorbates' harmonic vibrations. r²SCAN+rVV10, optB88-vdW and RPBE are single points on those. optB88-vdW is close kin to rev-vdW-DF2, so their agreement shows little. RPBE has no dispersion, and can leave a molecule unbound on those structures, which acts as a false barrier to its landing, so its kinetics means little for bulky precursors.", "network": "The steps were listed by rule: the loss of each ligand, the scissions of small fragments, chosen transfers of H and of ligands, and the ways to volatile products. A step outside that list may be faster. A metal complex or silane that any of our cycles doses is taken only in the pose in which it lands, even where a step makes it on the face. Some have a form that is lower by 0.2 to about 2 eV, so such a step can be far too slow. A larger ligand breaks down only by the one or two routes that a rough search with the learned potential PET-MAD found easiest, and takes H in one order. That choice matters: for one Ru precursor, adding other cycles' carbon fragments cut the growth 7 to 600 times, and the precursor's own deposition thousands of times. The co-reactant by itself runs on all this cycle's steps, which depend on the precursor's ligands, so its own deposit, and whether growth counts as self-limited, can differ greatly between cycles on one face.", "rates": "Harmonic transition-state theory, on the adsorbates' own modes less a saddle's lowest, with those under 50 cm⁻¹ raised to that, and ideal gases with their full entropy. There's no tunnelling, and equivalent paths count once. Diffusion and a molecule's landing in its adsorbed state are assumed to have no barrier. An atom joins or leaves a solid, with no barrier, as a bare adatom. On a flat face a lone one usually lies well above the solid, so the last ligand may leave more easily at a real step or island. A metal atom can also do so with one of the face's O, as at a kink, and in a further run with one halogen. Either can give etching, which may or may not be real. Where DFT's layers of a compound film's own elements, or of Al or Zn, gather into islands, atoms also pass straight between those and the solids, which can speed etching as well as growth, though a step's values are a lone adatom's. Other atoms first have to leave theirs.", "simulation": "Our own mean-field rate equations, with 15 sites a nm² and nothing fitted to measurements, ran from the clean face for up to 100 cycles. Residues can go on building up for thousands, so even a growth that isn't marked as still changing may later fall, or stop. By-products never return, one with a metal, Si or B but no C or H leaves no faster than its vapour pressure in that functional allows (where it isn't also a reactant, and the calculated solids and 100 Pa of O2 can make it up; RPBE's is often many powers of ten above the others', and can give false etching), and the face keeps its structure. In a cycle, residues stay on top and block the face, and a solid that their chemical potentials favour is only noted. The precursor was also run by itself, on the steps that all its cycles on this face share, and once more with its metal's carbides, nitrides, oxides and phosphides free to grow and one atomic layer of the film within reach. Any carbon of its own can also become graphite, with no barrier, in a third such run, and in no other. In those three its own O, and its N except on a nitride, are crowded as its other fragments are. No other solid has a surface of its own, so the model can miss the growth of an oxide that ends a real window. The cycles ended sooner only where they repeated exactly, or were very slow to integrate. Any others are marked as still changing if their deposit varied by over 5% plus 0.005 atoms a nm² in the last 30, unless they swing. A swing's mean can depend on the time steps. The metal and each calculated compound of the film's two elements can grow, with no barrier to nucleation or to mixing, though a bare metal atom reaches a compound only through its pure solid, and one atomic layer of the earlier film can react in each cycle, or in the whole of a reactant's run by itself. Many windows rest on that depth. Bare foreign adatoms that are under 1e-20 a site name no solid, unless the face also holds islands of them, or bare carbon chains.", "crowding": "A fragment's binding weakens as in DFT's layers of it, or of one with the same two or more atoms other than H, and steeply beyond the densest, which a small cell can make too sharp for a large ligand. Any other, and NH3, is raised by the layer's spreading pressure times its van der Waals footprint, and if it's volatile by at most its binding. Any attraction in DFT's layers is left out, unless single atoms gather into islands. A gas with a calculated vapour pressure counts as volatile above 1e-4 Pa, a sharp switch that can itself start or stop the growth. Only this cycle's own layers lend their curves, so another cycle on this face may crowd the same fragment differently. A molecule that may lie on top of the layer takes almost no room, so one that evaporates slowly can pile up past a layer. A metal complex's saddle is raised as its reactants are, and any other by the mean of its two sides. There are no hydrogen bonds between unlike species, so NH3 and H2O are hindered too much. In 5678 of our rev-vdW-DF2 calculations of a fragment or a saddle in a layer of another, made after this rule was chosen, the mean rise was 0.52 eV, and 0.80 eV by this rule, whose mean error was 0.50 eV (77% of the rises' mean size). 40% of those layers were of O, CO, Cl or F, and 75% on pure metals. A full layer can jam, since a step's products need their whole size in it, which can give a false lack of growth. Growth can be very sensitive to those sizes: making one residue 7% smaller cut one cycle's a hundredfold, and giving fragments that differ only in H their own sizes, in place of one, moved some onsets by over 200 K, in several functionals alike. The model also assumes that H crowds only H, that bare metal atoms crowd only each other, that a co-reactant's own O, N, halogen, Si, B, Al or Zn species crowd only each other (but for O beside a halide or oxide precursor), and that all the rest crowd each other. In DFT's layers those groups do crowd each other. The assumption stands in for a real layer's defects and for reactions on top of it, so the groups' amounts can add up to more than a real face holds. One further run has a single group. Where a layer was calculated in two cells, and its lone fragment binds more strongly in the wider one than in the narrower, that gain is left out, as is any smaller repulsion."}, "checks_against_measurements": ["This model missed our pass mark against published processes (70% of each outcome right, and temperatures within 50 K, better than guessing their median and 75% in order). So did an earlier version, whose cases guided its changes. It ran at its own doses, on flat faces, and is fitted to no case, but wasn't built blind to any. Growth counted, self-limited or not, at any temperature that the paper tried, unless one foreign solid stayed favoured. The figures are rev-vdW-DF2's. Its new cases are too few for a pass. Of 6 processes that grew the metal, it grew it in 3, but all of those are just old cases with one more dose. In 6 that grew an oxide or a nitride, it grew no metal, but nothing else either. For 7 precursors, its temperatures of decomposition were a mean 219 K from the published ones (42% of the absolute temperature; +162 K with its sign), or 120 K (23%; +40 K) if their carbon can become graphite, against 85 K for guessing their median. Many of the published ones are only upper bounds, and one is disputed. On the old cases, which are no test of the changes, it grew the metal in 19 of the 24 that did (RPBE in 4, and rev-vdW-DF2 in 2 if every adsorbate crowds every other), and wrongly in 3 of the 11 that didn't. It was off by 78 K (16%; +58 K) in 18 lowest reported temperatures of growth, against 47 K for guessing, and by 267 K (50%; +255 K) in 8 of decomposition, or 126 K (24%; +37 K) with graphite, against 86 K. Temperatures outside 50 to 650 °C count as those ends, and without graphite 9 of the 15 precursors didn't decompose below 650 °C. Most of the processes that grew the metal burn the ligands of Ru, Rh or Ir, and none confirms the model's growth from a chloride, or of a silicide or an aluminide.", "The model also missed our pass mark on published processes for Co, Cu, Ni, Pt, W and four nitrides, with no silicide or aluminide among them. They were listed beforehand, but the model was then changed after runs on closely related cycles, and a few weren't calculated. In rev-vdW-DF2 it grew the metal in 13 of 15 that did (7 if every adsorbate crowds every other, and 4 in RPBE), though two of those were only a Cu precursor's own decomposition. The count stayed at 13 until more of nitrogen's steps were added, which made it 14, but that came after these results had been seen, so the gain is no test. It grew the metal in just 2 of 12 more that had been set aside as poorer tests. It grew a conducting nitride in 2 of 10 that did, and only from 450 °C. Of 28 that gave an oxide, another nitride or nothing, it wrongly grew the conductor in 11 (4 with that crowding), and nothing in 14. With O₂ or O₃ as the only co-reactant, all 12 processes of Co, Cu, Ni and W really gave oxides, but it gave the metal in 7. It was off by a mean 122 K (23% of the absolute temperature; +89 K with its sign) in 11 lowest reported temperatures of growth, most of all on the nitrides, against 79 K for guessing their median. In 11 temperatures of decomposition, many only bounds and none on Cu or Ni, it was off by 264 K (51%; +264 K), or 135 K (26%; +84 K) with graphite, against 66 K. Those figures count as 650 °C the 2 that didn't grow below that, and the 7 that didn't decompose (1 with graphite).", "Against the tabulated enthalpies of 26 whole reactions of 12 precursors (halides, carbonyls and RuO₄), for each molecule of precursor, the mean absolute error was 1.57 eV (47% of the mean size) in rev-vdW-DF2, 1.59 (47%) in r²SCAN+rVV10, 1.94 (57%) in optB88-vdW and 1.76 (52%) in RPBE. Every one was too far uphill in every method, so the methods' spread doesn't show this error. VASP repeated three of them in all but RPBE, and was a further 0.05 to 0.36 eV uphill (2% to 13% of the error). In rev-vdW-DF2, 93 differences between them of over 0.3 eV (5.1 on average) were 15% off, and 95% had the right sign. So rev-vdW-DF2 missed our pass mark (0.5 eV and 15%). For 3 that burn two precursors' ligands, the mean absolute error was 5.53 eV (8.9% of the mean size) in rev-vdW-DF2, 4.46 (7.1%) in r²SCAN+rVV10, 5.67 (9.1%) in optB88-vdW and 4.88 (7.8%) in RPBE. So rev-vdW-DF2 missed our pass mark (the same).", "Against 15 barriers of small molecules on Ru, Rh, Ir and NiAl, derived from measurements (three are those of functionals that match molecular beams, one of them RPBE), the mean absolute error was 0.41 eV (46% of the mean size) in rev-vdW-DF2, 0.50 (55%) in r²SCAN+rVV10, 0.35 (39%) in optB88-vdW and 0.16 (18%) in RPBE. On average rev-vdW-DF2 put the 7 from the gas 0.56 eV (77%) too low, the 5 splittings on the surface 0.29 eV (31%) too low and the 3 recombinations 0.28 eV (22%) too high. In rev-vdW-DF2, 29 differences between them of over 0.2 eV (0.87 on average) were 58% off, and 86% had the right sign. So rev-vdW-DF2 missed our pass mark (0.2 eV and 25%, with differences under 50% off and 85% right in sign). RPBE met it. Trends between faces are barely tested. No measured case had a halogen, a precursor or a large ligand, or was on Mo or a silicide.", "Against 9 binding energies of H, O and small molecules on Ru, Rh and Ir, derived from measurements, the mean absolute error was 0.33 eV (29% of the mean size) in rev-vdW-DF2, 0.49 (43%) in r²SCAN+rVV10, 0.33 (29%) in optB88-vdW and 0.29 (25%) in RPBE. In rev-vdW-DF2, all of them were too strong. RPBE's error is mostly that of NH₃ and two alkanes, which it binds too weakly or not at all. In rev-vdW-DF2, 7 differences between them of over 0.2 eV (0.61 on average) were 25% off, and 100% had the right sign. So rev-vdW-DF2 missed our pass mark (0.2 eV and 25%, with differences under 50% off and 85% right in sign). Trends between faces are barely tested. No measured case had a halogen, a precursor or a large ligand, or was on Mo or a compound."], "this_network": {"fragments": 94, "steps": {"with a saddle": 123, "with no saddle on their lowest proposed path": 3, "with an estimated top": 3, "dropped, since a fragment of theirs falls apart by itself": 1, "left out for want of a value": 1}, "layers": 17, "left_out": ["AlH(hfac)* → AlH* + hfac*"]}, "how_steps_are_given": "Each functional's list is the reaction energy and the barrier (electronic, in eV), and log10 of the rate constant per second at 200, 300 and 400 °C. All are for the bare face, and count from reactants that lie apart, so crowding changes them. A rate is the constant times each reactant's coverage, and a landing's is for one site at its dose's pressure. The bonds and the prefactor are rev-vdW-DF2's, and the prefactor goes with the electronic barrier at 300 °C. The lists of fastest steps rank only scissions, chosen transfers and desorption, and not additions or most other reverse steps, which may be faster.", "cycle": {"simulation": "rev-vdW-DF2's at 400 °C", "outcome": "the cycles deposit an excess of the co-reactant's metal, with solid Al2O3 favoured; the co-reactant by itself, from the clean face, goes on depositing its own metal", "route": "A closed route for one unit of film, which doesn't run at any useful rate. It's pieced together from the commonest steps in any of that simulation's cycles, with a preference for taking up a co-reactant and for ordinary by-products.", "net": {"reaction": "Cu(hfac)(vtms)(g) + 2 Al(CH3)3(g) + 2 H2(g) → CuAl(s) + Al(hfac)(CH3)2(g) + vtms(g) + 4 CH4(g)", "electronic energy, and free energy at 200, 300 and 400 °C with each gas at 1 bar, in eV": {"rev-vdW-DF2": [-5.08, -5.03, -5.09, -5.14], "r²SCAN+rVV10": [-5.42, -5.38, -5.44, -5.48], "optB88-vdW": [-4.9, -4.85, -4.91, -4.96], "RPBE": [-5.03, -4.98, -5.04, -5.09]}, "agreement": "The functionals agree on the sign at 300 °C, where they differ by up to 0.53 eV, or 10% of its mean size.", "by_other_methods": {"about": "Enthalpy at 298 K, partly from measurement. The gases and the solid's free atoms are in each method, in Gaussians, with rev-vdW-DF2's vibrations. The atoms condense by their elements' measured enthalpies of sublimation (CRC Handbook, 2000), and a compound forms from its elements in rev-vdW-DF2. It has no spin–orbit coupling, whose lowering of a heavy atom would put deposition further downhill. No rate or simulation uses it. Against the tabulated enthalpies of 12 reductions of gaseous halides and oxides by H₂, the mean absolute error was 0.46 eV (20% of the mean size) in ωB97M-V, 0.55 (23%) in ωB97M(2) and 0.35 (15%) in CCSD(T). So ωB97M-V missed our pass mark (0.5 eV and 15%). On the 26 reactions by which the slabs' methods were checked, the mean absolute error was 0.72 eV (21% of the mean size) in ωB97M-V, 0.85 (25%) in ωB97M(2) and 0.32 (9.4%) in CCSD(T). On the 3 that burn ligands, the mean absolute error was 1.68 eV (2.7% of the mean size) in ωB97M-V, 1.68 (2.7%) in ωB97M(2) and 0.32 (2.1%) in CCSD(T) (on the 1 that gave a value). No scored case had Rh or Ir.", "enthalpy_at_25_°C_eV": {"CCSD(T)": -4.44, "ωB97M-V": -4.75, "ωB97M(2)": -4.43}}}, "doses": [{"dose": "Cu(hfac)(vtms)", "sum": "2 Al(s) + Cu(hfac)(vtms)(g) → CuAl(s) + Al(hfac)* + vtms(g)", "steps": [{"step": "Cu(hfac)(vtms)(g) → Cu(hfac)(vtms)*", "rev-vdW-DF2": [-3.68, 0.0, 3.6, 3.6, 3.5], "r²SCAN+rVV10": [-3.98, 0.0, 3.6, 3.6, 3.5], "optB88-vdW": [-4.07, 0.0, 3.6, 3.6, 3.5], "RPBE": [-1.26, 0.0, 3.6, 3.6, 3.5]}, {"step": "Cu(hfac)(vtms)* → Cu(vtms)* + hfac*, with no saddle by assumption", "note": "Many starts of Cu(hfac)(vtms)* fell apart as they relaxed on the learned potential PET-MAD, so the simulation lets it split and rejoin with no saddle, beside any path that has one. DFT didn't test that.", "reaction_energy_eV": {"rev-vdW-DF2": -0.39, "r²SCAN+rVV10": -0.29, "optB88-vdW": -0.34, "RPBE": -0.62}}, {"step": "Cu(vtms)* → Cu* + vtms*", "note": "Its top is the highest of several saddles.", "rev-vdW-DF2": [-0.12, 0.42, 7.9, 8.6, 9.2], "r²SCAN+rVV10": [0.25, 0.52, 6.8, 7.8, 8.4], "optB88-vdW": [-0.27, 0.36, 8.5, 9.1, 9.6], "RPBE": [-0.1, 0.52, 6.8, 7.7, 8.4], "bonds_at_the_saddle": "Cu–C 2.12 Å", "log10_prefactor": 12.3}, {"step": "vtms* → vtms(g)", "rev-vdW-DF2": [1.67, 1.67, 0.7, 3.7, 5.8], "r²SCAN+rVV10": [1.67, 1.67, 0.7, 3.7, 5.8], "optB88-vdW": [1.82, 1.82, -0.9, 2.4, 4.7], "RPBE": [0.66, 0.66, 11.4, 12.5, 13.1], "log10_prefactor": 18.4}, {"step": "Al(s) → Al*", "times": "2", "reaction_energy_eV": {"rev-vdW-DF2": 0.15, "r²SCAN+rVV10": 0.38, "optB88-vdW": 0.03, "RPBE": 0.23}}, {"step": "Al* + hfac* → Al(hfac)*", "rev-vdW-DF2": [-0.4, 2.2, 4.1, 5.4], "r²SCAN+rVV10": [-0.58, 1.03, 2.1, 4.0, 5.3], "optB88-vdW": [-0.32, 1.1, 1.4, 3.4, 4.8], "RPBE": [-0.17, 1.23, 0.0, 2.2, 3.8], "bonds_at_the_saddle": "Al–O 3.64 Å", "log10_prefactor": 13.1}, {"step": "Cu* → Cu(s)", "reaction_energy_eV": {"rev-vdW-DF2": -0.56, "r²SCAN+rVV10": -0.84, "optB88-vdW": -0.5, "RPBE": -0.47}}, {"step": "3 Cu(s) + Al* → Cu3Al(s)", "times": "1/3", "reaction_energy_eV": {"rev-vdW-DF2": -0.91, "r²SCAN+rVV10": -1.19, "optB88-vdW": -0.76, "RPBE": -0.98}}, {"step": "1/2 Cu3Al(s) + Al* → 3/2 CuAl(s)", "times": "2/3", "reaction_energy_eV": {"rev-vdW-DF2": -0.44, "r²SCAN+rVV10": -0.68, "optB88-vdW": -0.34, "RPBE": -0.49}}]}, {"dose": "Al(CH3)3", "sum": "5 Al(hfac)* + 2 Al(CH3)3(g) → 2 Al(s) + Al(hfac)(CH3)2(g) + 4 Al(hfac)(CH3)*", "steps": [{"step": "Al(CH3)3(g) → Al(CH3)3*", "times": "2", "rev-vdW-DF2": [-1.25, 0.0, 5.0, 4.9, 4.9], "r²SCAN+rVV10": [-1.51, 0.0, 5.0, 4.9, 4.9], "optB88-vdW": [-1.26, 0.0, 5.0, 4.9, 4.9], "RPBE": [-0.37, 0.0, 2.8, 2.4, 2.1]}, {"step": "Al(CH3)3* → Al(CH3)2* + CH3*", "times": "2", "rev-vdW-DF2": [-0.28, 0.05, 12.3, 12.4, 12.4], "r²SCAN+rVV10": [-0.12, 0.11, 11.6, 11.9, 12.0], "optB88-vdW": [-0.32, 0.03, 12.5, 12.6, 12.6], "RPBE": [-0.28, 0.04, 12.4, 12.5, 12.6], "bonds_at_the_saddle": "Al–C 2.78 Å", "log10_prefactor": 12.8}, {"step": "Al(CH3)2* → Al(CH3)* + CH3*", "times": "2", "rev-vdW-DF2": [-0.18, 0.36, 9.6, 10.2, 10.7], "r²SCAN+rVV10": [0.06, 0.47, 8.4, 9.3, 9.9], "optB88-vdW": [-0.29, 0.32, 10.1, 10.7, 11.1], "RPBE": [-0.4, 0.3, 10.3, 10.8, 11.3], "bonds_at_the_saddle": "Al–C 3.56 Å", "log10_prefactor": 13.5}, {"step": "Al(CH3)* → Al* + CH3*", "times": "2", "rev-vdW-DF2": [-0.15, 0.39, 7.7, 8.5, 9.0], "r²SCAN+rVV10": [-0.12, 0.43, 7.3, 8.1, 8.7], "optB88-vdW": [-0.17, 0.39, 7.8, 8.5, 9.0], "RPBE": [0.01, 0.63, 5.2, 6.3, 7.1], "bonds_at_the_saddle": "Al–C 3.16 Å", "log10_prefactor": 11.9}, {"step": "Al(hfac)* + CH3* → Al(hfac)(CH3)*", "times": "5", "rev-vdW-DF2": [-0.64, 0.62, 5.7, 6.8, 7.6], "r²SCAN+rVV10": [-0.86, 0.52, 6.7, 7.7, 8.4], "optB88-vdW": [-0.64, 0.64, 5.5, 6.6, 7.5], "RPBE": [-0.68, 0.42, 7.8, 8.6, 9.1], "bonds_at_the_saddle": "Al–C 2.78 Å", "log10_prefactor": 12.3}, {"step": "Al(hfac)(CH3)* + CH3* → Al(hfac)(CH3)2*", "rev-vdW-DF2": [0.59, 1.17, -0.4, 1.8, 3.3], "r²SCAN+rVV10": [0.55, 1.14, 0.0, 2.1, 3.5], "optB88-vdW": [0.59, 1.19, -0.6, 1.6, 3.1], "RPBE": [0.76, 1.33, -2.1, 0.4, 2.1], "bonds_at_the_saddle": "Al–C 2.48 Å", "log10_prefactor": 12.1}, {"step": "Al(hfac)(CH3)2* → Al(hfac)(CH3)2(g)", "rev-vdW-DF2": [2.78, 2.78, -9.0, -3.9, -0.4], "r²SCAN+rVV10": [3.05, 3.05, -11.9, -6.3, -2.4], "optB88-vdW": [3.06, 3.06, -12.1, -6.4, -2.5], "RPBE": [0.69, 0.69, 13.0, 13.1, 13.1], "log10_prefactor": 20.5}, {"step": "Al* → Al(s)", "times": "2", "reaction_energy_eV": {"rev-vdW-DF2": -0.15, "r²SCAN+rVV10": -0.38, "optB88-vdW": -0.03, "RPBE": -0.23}}]}, {"dose": "H2", "sum": "4 Al(hfac)(CH3)* + 2 H2(g) → 4 Al(hfac)* + 4 CH4(g)", "steps": [{"step": "Al(hfac)(CH3)* → Al(hfac)* + CH3*", "times": "4", "rev-vdW-DF2": [0.64, 1.26, -0.5, 1.8, 3.4], "r²SCAN+rVV10": [0.86, 1.38, -1.8, 0.7, 2.5], "optB88-vdW": [0.64, 1.28, -0.7, 1.6, 3.2], "RPBE": [0.68, 1.1, 1.2, 3.2, 4.6], "bonds_at_the_saddle": "Al–C 2.78 Å", "log10_prefactor": 12.9}, {"step": "H2(g) → H2*", "times": "2", "rev-vdW-DF2": [-0.05, 0.0, 5.8, 5.7, 5.7], "r²SCAN+rVV10": [-0.05, 0.0, 5.8, 5.7, 5.7], "optB88-vdW": [-0.06, 0.0, 5.8, 5.7, 5.7], "RPBE": [0.01, 0.01, 5.8, 5.7, 5.7]}, {"step": "H2* → 2 H*", "times": "2", "rev-vdW-DF2": [-0.36, 0.49, 6.2, 6.9, 7.3], "r²SCAN+rVV10": [-0.34, 0.64, 4.6, 5.6, 6.2], "optB88-vdW": [-0.46, 0.47, 6.5, 7.1, 7.5], "RPBE": [-0.26, 0.63, 4.7, 5.7, 6.3], "bonds_at_the_saddle": "H–H 0.97 Å", "log10_prefactor": 11.2}, {"step": "Al(CH3)* + H* → Al* + CH4*", "times": "4", "rev-vdW-DF2": [-0.07, 1.37, -1.8, 0.8, 2.5], "r²SCAN+rVV10": [-0.1, 1.28, -0.8, 1.6, 3.2], "optB88-vdW": [0.01, 1.5, -3.2, -0.4, 1.5], "RPBE": [-0.09, 1.44, -2.5, 0.1, 2.0], "bonds_at_the_saddle": "Al–C 2.23 Å, C–H 1.50 Å", "log10_prefactor": 12.8}, {"step": "Al* + CH3* → Al(CH3)*", "times": "4", "rev-vdW-DF2": [0.15, 0.54, 6.8, 7.8, 8.5], "r²SCAN+rVV10": [0.12, 0.55, 6.6, 7.7, 8.4], "optB88-vdW": [0.17, 0.56, 6.5, 7.6, 8.3], "RPBE": [-0.01, 0.62, 5.9, 7.0, 7.8], "bonds_at_the_saddle": "Al–C 3.16 Å", "log10_prefactor": 12.5}, {"step": "CH4* → CH4(g)", "times": "4", "rev-vdW-DF2": [0.13, 0.13, 11.1, 11.2, 11.2], "r²SCAN+rVV10": [0.14, 0.14, 11.0, 11.1, 11.1], "optB88-vdW": [0.17, 0.17, 10.8, 10.9, 10.9], "RPBE": [-0.05, 0.0, 13.0, 12.8, 12.6], "log10_prefactor": 12.3}]}]}, "competing_reactions": {"fastest_steps_of_each_reactant_and_ligand": {"Cu(hfac)(vtms)*": [{"step": "Cu(hfac)(vtms)* → Cu(vtms)* + hfac*, with no saddle by assumption", "values": "as above"}, {"step": "Cu(hfac)(vtms)* → Cu(vtms)* + hfac*", "rev-vdW-DF2": [-0.39, 0.3, 9.3, 9.9, 10.3], "r²SCAN+rVV10": [-0.29, 0.47, 7.6, 8.4, 9.1], "optB88-vdW": [-0.34, 0.26, 9.8, 10.3, 10.6], "RPBE": [-0.62, 0.04, 12.2, 12.2, 12.3], "bonds_at_the_saddle": "Cu–O 3.20 Å", "log10_prefactor": 12.6}, {"step": "Cu(hfac)(vtms)* → Cu(hfac)* + vtms*", "note": "Its top isn't a converged saddle, but is held where a learned potential's was.", "rev-vdW-DF2": [-0.63, 0.61, 6.9, 8.0, 8.8], "r²SCAN+rVV10": [-0.49, 0.68, 6.2, 7.5, 8.3], "optB88-vdW": [-0.65, 0.6, 7.0, 8.1, 8.9], "RPBE": [-0.73, 0.27, 10.6, 11.1, 11.4], "log10_prefactor": 13.4}, {"step": "Cu(hfac)(vtms)* → Cu(hfac)(vtms)(g)", "rev-vdW-DF2": [3.68, 3.68, -19.8, -13.0, -8.3], "r²SCAN+rVV10": [3.98, 3.98, -23.0, -15.7, -10.6], "optB88-vdW": [4.07, 4.07, -24.0, -16.5, -11.2], "RPBE": [1.26, 1.26, 6.0, 8.3, 9.8], "log10_prefactor": 19.3}], "Al(CH3)3*": [{"step": "Al(CH3)3* → Al(CH3)2* + CH3*", "values": "as above"}, {"step": "Al(CH3)3* → Al(CH3)3(g)", "rev-vdW-DF2": [1.25, 1.25, 5.7, 7.9, 9.4], "r²SCAN+rVV10": [1.51, 1.51, 2.9, 5.6, 7.4], "optB88-vdW": [1.26, 1.26, 5.6, 7.8, 9.3], "RPBE": [0.37, 0.37, 13.0, 13.1, 13.1], "log10_prefactor": 18.9}], "H2*": [{"step": "H2* → H2(g)", "rev-vdW-DF2": [0.05, 0.05, 12.0, 12.0, 11.9], "r²SCAN+rVV10": [0.05, 0.05, 12.1, 12.0, 11.9], "optB88-vdW": [0.06, 0.06, 11.9, 11.9, 11.8], "RPBE": [-0.01, 0.0, 12.7, 12.5, 12.4], "log10_prefactor": 12.4}, {"step": "H2* → 2 H*", "values": "as above"}], "vtms*": [{"step": "vtms* → vtms(g)", "values": "as above"}, {"step": "vtms* → Si(CH3)2(CHCH2)* + CH3*", "rev-vdW-DF2": [-0.17, 1.59, -3.9, -1.0, 1.0], "r²SCAN+rVV10": [-0.08, 1.64, -4.5, -1.5, 0.6], "optB88-vdW": [-0.22, 1.62, -4.2, -1.3, 0.8], "RPBE": [-0.03, 1.78, -5.9, -2.7, -0.4], "bonds_at_the_saddle": "Si–C 2.61 Å", "log10_prefactor": 12.9}, {"step": "vtms* → Si(CH3)3* + CH2CH*", "rev-vdW-DF2": [0.68, 1.68, -4.9, -1.7, 0.5], "r²SCAN+rVV10": [0.9, 1.77, -5.8, -2.5, -0.2], "optB88-vdW": [0.61, 1.71, -5.1, -2.0, 0.3], "RPBE": [0.73, 1.75, -5.6, -2.4, -0.1], "bonds_at_the_saddle": "C–Si 2.69 Å", "log10_prefactor": 13.0}], "hfac*": [{"step": "hfac* → CF2C(O)CHC(CF3)O* + F*", "rev-vdW-DF2": [-1.87, 0.01, 12.6, 12.6, 12.6], "r²SCAN+rVV10": [-1.89, 0.0, 12.9, 12.8, 12.8], "optB88-vdW": [-1.96, 0.0, 12.7, 12.7, 12.7], "RPBE": [-2.03, 0.06, 12.0, 12.1, 12.1], "bonds_at_the_saddle": "C–F 1.57 Å", "log10_prefactor": 12.6}, {"step": "hfac* → CF3C(O)CC(CF3)O* + H*", "rev-vdW-DF2": [0.68, 1.77, -3.5, -0.4, 1.7], "r²SCAN+rVV10": [0.75, 1.81, -3.9, -0.8, 1.4], "optB88-vdW": [0.67, 1.91, -4.9, -1.7, 0.6], "RPBE": [0.55, 1.67, -2.4, 0.5, 2.5], "bonds_at_the_saddle": "C–H 1.56 Å", "log10_prefactor": 15.1}], "CH3*": [{"step": "CH3* → CH2* + H*", "rev-vdW-DF2": [0.47, 1.75, -4.9, -2.0, 0.1], "r²SCAN+rVV10": [0.65, 1.89, -6.4, -3.1, -0.9], "optB88-vdW": [0.37, 1.79, -5.3, -2.3, -0.1], "RPBE": [0.61, 1.88, -6.2, -3.0, -0.8], "bonds_at_the_saddle": "C–H 1.62 Å", "log10_prefactor": 13.5}, {"step": "CH3* → CH3(g)", "rev-vdW-DF2": [2.46, 2.46, -9.4, -5.0, -2.0], "r²SCAN+rVV10": [2.31, 2.31, -7.8, -3.7, -0.9], "optB88-vdW": [2.5, 2.5, -9.7, -5.3, -2.2], "RPBE": [2.09, 2.09, -5.4, -1.8, 0.8], "log10_prefactor": 16.6}]}, "the_precursor_alone": {"about": "One dose and purge of the precursor on the clean face at 400 °C, in rev-vdW-DF2's simulation.", "gases_given_off_less_taken_up_per_nm2": {"Cu(hfac)(vtms)(g)": -1.0, "vtms(g)": 1.0}, "left_on_each_nm2": {"F*": 6.1, "O*": 1.0, "CCCHC(C)O*": 1.0, "Al*": 0.78, "Cu*": 0.3}, "one_of_its_routes": "4/5 CuAl(s) + Cu(hfac)(vtms)(g) → 1/5 Cu9Al4(s) + vtms(g) + CCCHC(C)O* + 6 F* + O*", "steps": [{"step": "Cu(hfac)(vtms)(g) → Cu(hfac)(vtms)*", "values": "as above"}, {"step": "Cu(hfac)(vtms)* → Cu(vtms)* + hfac*, with no saddle by assumption", "values": "as above"}, {"step": "hfac* → CF2C(O)CHC(CF3)O* + F*", "values": "as above"}, {"step": "CF2C(O)CHC(CF3)O* → CF3C(O)CHC(CF)O* + F*", "note": "Its lowest proposed path had no saddle. Any further barrier is the height of a pose on that path over the lowest one.", "rev-vdW-DF2": [-1.8, 0.08, 12.2, 12.3, 12.4], "r²SCAN+rVV10": [-1.74, 0.1, 12.0, 12.1, 12.2], "optB88-vdW": [-1.96, 0.04, 12.5, 12.6, 12.6], "RPBE": [-1.72, 0.14, 11.5, 11.7, 11.9], "log10_prefactor": 13.0}, {"step": "CF3C(O)CHC(CF)O* → CF2C(O)CHC(CF)O* + F*", "rev-vdW-DF2": [-1.53, 0.24, 10.1, 10.5, 10.8], "r²SCAN+rVV10": [-1.55, 0.23, 10.2, 10.6, 10.9], "optB88-vdW": [-1.69, 0.21, 10.4, 10.7, 11.0], "RPBE": [-1.03, 0.4, 8.4, 9.2, 9.7], "bonds_at_the_saddle": "C–F 1.58 Å", "log10_prefactor": 12.6}, {"step": "CF2C(O)CHC(CF)O* → CC(O)CHC(CF2)O* + F*", "rev-vdW-DF2": [-2.48, 0.4, 8.9, 9.6, 10.2], "r²SCAN+rVV10": [-2.61, 0.4, 8.9, 9.6, 10.2], "optB88-vdW": [-2.48, 0.42, 8.6, 9.4, 10.0], "RPBE": [-2.77, 0.37, 9.2, 9.9, 10.4], "bonds_at_the_saddle": "C–F 1.72 Å", "log10_prefactor": 13.1}, {"step": "Cu(vtms)* → Cu* + vtms*", "values": "as above"}, {"step": "CC(O)CHC(CF2)O* → CC(O)CHC(CF)O* + F*", "rev-vdW-DF2": [-1.58, 0.18, 11.2, 11.5, 11.7], "r²SCAN+rVV10": [-1.69, 0.16, 11.5, 11.7, 11.9], "optB88-vdW": [-1.72, 0.12, 11.9, 12.1, 12.2], "RPBE": [-1.39, 0.28, 10.2, 10.7, 11.0], "bonds_at_the_saddle": "C–F 1.82 Å", "log10_prefactor": 13.1}, {"step": "vtms* → vtms(g)", "values": "as above"}, {"step": "CC(O)CHC(CF)O* → CC(O)CHC(C)O* + F*", "rev-vdW-DF2": [-2.13, 0.15, 12.2, 12.4, 12.6], "r²SCAN+rVV10": [-2.06, 0.29, 10.7, 11.2, 11.5], "optB88-vdW": [-2.17, 0.09, 12.8, 12.9, 13.0], "RPBE": [-2.11, 0.1, 12.8, 12.9, 13.0], "bonds_at_the_saddle": "C–F 1.93 Å", "log10_prefactor": 13.7}, {"step": "CC(O)CHC(C)O* → CCCHC(C)O* + O*", "rev-vdW-DF2": [-0.87, 0.96, 3.5, 5.2, 6.5], "r²SCAN+rVV10": [-0.66, 1.09, 2.1, 4.1, 5.5], "optB88-vdW": [-1.11, 0.77, 5.5, 6.9, 7.9], "RPBE": [-0.94, 0.9, 4.1, 5.8, 6.9], "bonds_at_the_saddle": "C–O 1.90 Å", "log10_prefactor": 13.7}, {"step": "Cu* → Cu(s)", "values": "as above"}, {"step": "9/5 CuAl(s) → 1/5 Cu9Al4(s) + Al*", "times": "4/9", "reaction_energy_eV": {"rev-vdW-DF2": 0.4, "r²SCAN+rVV10": 0.63, "optB88-vdW": 0.31, "RPBE": 0.45}}, {"step": "9/4 Cu(s) + Al* → 1/4 Cu9Al4(s)", "times": "4/9", "reaction_energy_eV": {"rev-vdW-DF2": -0.84, "r²SCAN+rVV10": -1.13, "optB88-vdW": -0.69, "RPBE": -0.91}}]}, "by_thermodynamics": {"about": "Each reactant's most favourable overall reaction by itself or with the film, whatever its rate, among the calculated solids and this network's gases, by rev-vdW-DF2's free energy at 300 °C.", "Cu(hfac)(vtms)": {"reaction": "103/5 CuAl(s) + Cu(hfac)(vtms)(g) → 12/5 Cu9Al4(s) + 2/3 Al2O3(s) + 23/12 Al4C3(s) + 2 AlF3(s) + SiC(s) + 13/4 CH4(g)", "electronic energy, and free energy at 200, 300 and 400 °C with each gas at 1 bar, in eV": {"rev-vdW-DF2": [-25.85, -26.43, -26.47, -26.54], "r²SCAN+rVV10": [-28.18, -28.76, -28.81, -28.87], "optB88-vdW": [-27.76, -28.33, -28.38, -28.45], "RPBE": [-21.01, -21.59, -21.64, -21.7]}, "agreement": "The functionals agree on the sign at 300 °C, where they differ by up to 7.17 eV, or 27% of its mean size."}, "Al(CH3)3": {"reaction": "Al(CH3)3(g) → 1/4 Al4C3(s) + 9/4 CH4(g)", "electronic energy, and free energy at 200, 300 and 400 °C with each gas at 1 bar, in eV": {"rev-vdW-DF2": [-1.58, -1.92, -1.98, -2.05], "r²SCAN+rVV10": [-1.71, -2.04, -2.11, -2.17], "optB88-vdW": [-1.54, -1.87, -1.94, -2.01], "RPBE": [-1.28, -1.62, -1.69, -1.75]}, "agreement": "The functionals agree on the sign at 300 °C, where they differ by up to 0.42 eV, or 22% of its mean size."}, "H2": "none"}, "decomposition_in_the_gas": {"method": "Single points in Gaussian bases in our DFT code, on PBE0-D3(BJ) structures, for the single steps that a search with the learned potential OrbMol-v2 found likeliest. Saddles have transition-state theory's rates, and bonds that break without one a ceiling, from rejoining at every collision. The rates are for 10 Pa of the vapour in 100 Pa of N2, and are forward ones alone, so less is lost where the products rejoin. Surfaces, chains and routes of several steps aren't counted, and can be far faster. Against 5 measured rates of silanes' and aluminium alkyls' eliminations at high pressure, the rates were off by a mean factor of 18.1 in ωB97M-V, 19.8 in PBE0-D3(BJ) and 86.0 in r²SCAN-D4. As free-energy barriers, in ωB97M-V, 8 differences between them of over 0.2 eV (0.68 on average) were 29% off, and 100% had the right sign. So ωB97M-V missed our pass mark (tenfold, with differences under 50% off and 85% right in sign). No transition metal's rate was checked, nor the slowing at low pressure. These rates aren't in the simulation.", "Cu(hfac)(vtms)": {"fastest_at_400_°C": "Cu(hfac)(vtms) → Cu(hfac) + vtms", "log10 of a ceiling on the calculated channels' forward rate per second at 200, 300 and 400 °C": {"ωB97M-V": [1.1, 4.4, 6.4], "PBE0-D3(BJ)": [-0.4, 3.1, 5.6], "r²SCAN-D4": [-4.1, 0.1, 3.0], "ωB97M(2)": [-2.0, 1.8, 4.5], "CCSD(T)": [-1.2, 2.4, 5.0]}}, "Al(CH3)3": {"fastest_at_400_°C": "Al(CH3)3 → Al(CH3)2 + CH3", "log10 of a ceiling on the calculated channels' forward rate per second at 200, 300 and 400 °C": {"ωB97M-V": [-21.6, -14.8, -9.9], "PBE0-D3(BJ)": [-18.9, -12.6, -8.1], "r²SCAN-D4": [-17.6, -11.4, -7.1], "ωB97M(2)": [-21.1, -14.3, -9.6], "CCSD(T)": [-20.3, -13.7, -9.0]}}, "H2": {"fastest_at_400_°C": "H2 → 2 H", "log10 of a ceiling on the calculated channels' forward rate per second at 200, 300 and 400 °C": {"ωB97M-V": [-39.8, -31.6, -25.8], "PBE0-D3(BJ)": [-38.0, -30.1, -24.5], "r²SCAN-D4": [-39.4, -31.3, -25.6], "ωB97M(2)": [-39.8, -31.6, -25.8], "CCSD(T)": [-40.2, -31.9, -26.1]}}}}, "simulated_growth": {"about": "Simulated every 25 °C. Growth is the metal's atoms a nm² in the last cycle, and counts from 0.15. It's unlimited, as in chemical vapour deposition, if it's over 30 or if a dose of the precursor by itself still deposits over a quarter as much after 200 to 1,900 s of it, on the shared steps, which lack any traps or routes that this cycle's add. That deposit may then still be changing, by tenfold or more. What one reactant deposits otherwise is named at about that share, and etching is a net loss of the metal. Such rates assume an endless supply of gas. Self-limited growth needn't be saturated, since the cycle may clear the residues that stop a reactant by itself. A window is where growth is self-limited, the metal's share of the deposit is within 9 at.% of the film's, the precursor doesn't go on depositing with its residues, and no foreign solid is named. One is named only if it's favoured at the end of every dose (in unlimited growth, of the precursor's), among the elements and the incomplete set of compounds, nearly all binary, that were calculated. The face also has to hold over one atom a nm² of each of its foreign elements, even if only in whole ligands, so a solid may be favoured within a window too. Of several, the one that gains most for each of its atoms is named, though another may be more stable. Where the cycles swing, and no solid passes that test in all of them, one that passes it in over half of them is named. All four functionals put every checked deposition from a halide, a carbonyl or RuO4 too far uphill, by about half of its enthalpy's mean size, so a lack of growth, or etching, may be false even where they agree.", "doubt": "As the precursor lands, a ligand already lets go of much of its hold on the metal, so its binding includes that, and its first barriers aren't those of the whole molecule. Whether a search finds such a form is partly chance, and can make similar precursors' binding differ by over 2 eV. The precursor's carbon has no sink in the model's main runs, so any that stays shuts the face, and limits the growth by assumption. A lack of deposition by the precursor alone, or a window's upper end, is therefore no sign that it's stable. In the other limit, if its carbon can also become graphite with no barrier, which may be too easy, the precursor alone still stops up to 650 °C in rev-vdW-DF2. Other residues, or fragments that don't reach bare C, can still shut the face, so that is no sign of stability either. Near or below the simulated amounts of F* and O*, DFT's layers rebuild the face or react, so their saturation is unsure, and a real face may go on reacting.", "rev-vdW-DF2": {"outcomes": {"50 to 225 °C": "no growth of CuAl, with solid Al2O3 favoured", "250 °C": "no growth of CuAl, with solid C favoured", "275 °C": "no growth of CuAl, with solid Al2O3 favoured", "300 °C": "no growth of CuAl, with solid C favoured", "325 °C": "no growth of CuAl, with solid Al2O3 favoured", "350 °C": "no growth of CuAl, with solid Al2O3 favoured; the co-reactant by itself, from the clean face, goes on depositing its own metal", "375 to 475 °C": "the cycles deposit an excess of the co-reactant's metal, with solid Al2O3 favoured; the co-reactant by itself, from the clean face, goes on depositing its own metal", "500 to 525 °C": "the cycles deposit an excess of the co-reactant's metal, off the film's composition, with solid Al2O3 favoured; the co-reactant by itself, from the clean face, goes on depositing its own metal", "550 to 650 °C": "the cycles deposit an excess of the co-reactant's metal, off the film's composition; the co-reactant by itself, from the clean face, goes on depositing its own metal"}, "°C": [100, 150, 200, 250, 300, 350, 400], "Cu in a cycle": [0, 0, 0, 0, 0.011, 0.022, 0.014], "Al in a cycle": [0, 0, 0, 0, 0.023, 0.35, 3.6], "Cu from the precursor alone, with no sink for its carbon": [0, 0, 0, 0, 0, 0, 0], "Cu from the precursor alone, if its residues can form solids, and its carbon graphite, with no barrier": [0, 0, 0, 0, 0, 0, 0], "atoms from Al(CH3)3 alone, in one dose after a long exposure of the clean face": [0, 0, 0, -0.024, 0.028, 0.36, 3.6], "still_changing_in_the_last_cycle": "325 °C", "C left in broken ligands by its first dose": [6.2, 5.8, 5.7, 5.6, 5.4, 5.2, 5.1], "at_350_°C_where_the_cycles_give_no_growth": {"left_on_each_nm2": {"Al*": 8.4, "O*": 6.7, "F*": 1.9, "Al(hfac)(CH3)*": 1.0}, "most_limiting_step": "Al* + hfac* → Al(hfac)*, in the dose and purge of Cu(hfac)(vtms). Made ten times faster both ways, it raises the growth a few cycles later from 0.022 to 0.12, the most of 1 tried that pile up no residue. Over the last 20 of 200 more cycles the mean growth is 0.035 with that haste, and 0.0041 without."}}, "r²SCAN+rVV10": {"outcomes": {"50 to 250 °C": "no growth of CuAl, with solid Al2O3 favoured", "275 to 300 °C": "no growth of CuAl, with solid Al2O3 favoured; the co-reactant by itself, from the clean face, goes on depositing its own metal", "325 to 525 °C": "the cycles deposit an excess of the co-reactant's metal, with solid Al2O3 favoured; the co-reactant by itself, from the clean face, goes on depositing its own metal", "550 to 625 °C": "the cycles deposit an excess of the co-reactant's metal, off the film's composition, with solid Al2O3 favoured; the co-reactant by itself, from the clean face, goes on depositing its own metal", "650 °C": "the cycles deposit an excess of the co-reactant's metal, off the film's composition; the co-reactant by itself, from the clean face, goes on depositing its own metal"}, "°C": [100, 150, 200, 250, 300, 350, 400], "Cu in a cycle": [0, 0, 0, 0, 0.0064, 0.016, 0], "Al in a cycle": [-0.019, 0, 0, 0.019, 0.77, 8.7, 69], "Cu from the precursor alone, with no sink for its carbon": [0, 0, 0, 0, 0, 0, 0], "Cu from the precursor alone, if its residues can form solids, and its carbon graphite, with no barrier": [0, 0, 0, 0, 0, 0, 0], "atoms from Al(CH3)3 alone, in one dose after a long exposure of the clean face": [0, 0, 0, 0.04, 0.76, 8.7, 69], "still_changing_in_the_last_cycle": "100 and 350 to 375 °C", "where_the_film_loses_almost_only_Al,_which_can't_last": "125 °C", "C left in broken ligands by its first dose": [6.0, 5.7, 5.7, 5.7, 5.6, 5.5, 5.3], "at_300_°C_where_the_cycles_give_no_growth": {"left_on_each_nm2": {"Al*": 8.1, "F*": 6.7, "O*": 3.9, "Al(hfac)(CH3)*": 0.052}, "most_limiting_step": "The face is still slowly filling with O, of which the doses remove less than they bring."}}, "optB88-vdW": {"outcomes": {"50 to 250 °C": "no growth of CuAl, with solid Al2O3 favoured", "275 to 300 °C": "no growth of CuAl, with solid C favoured", "325 °C": "no growth of CuAl, with solid Al2O3 favoured", "350 °C": "no growth of CuAl, with solid Al2O3 favoured; the co-reactant by itself, from the clean face, goes on depositing its own metal", "375 °C": "growth, off the film's composition, with solid Al2O3 favoured; the co-reactant by itself, from the clean face, goes on depositing its own metal", "400 to 475 °C": "the cycles deposit an excess of the co-reactant's metal, with solid Al2O3 favoured; the co-reactant by itself, from the clean face, goes on depositing its own metal", "500 to 550 °C": "the cycles deposit an excess of the co-reactant's metal, off the film's composition, with solid Al2O3 favoured; the co-reactant by itself, from the clean face, goes on depositing its own metal", "575 to 600 °C": "the cycles deposit an excess of the co-reactant's metal, off the film's composition, with solid AlF3 favoured; the co-reactant by itself, from the clean face, goes on depositing its own metal", "625 to 650 °C": "the cycles deposit an excess of the co-reactant's metal, off the film's composition; the co-reactant by itself, from the clean face, goes on depositing its own metal"}, "°C": [100, 150, 200, 250, 300, 350, 400], "Cu in a cycle": [0, 0, 0, 0, 0.018, 0.14, 0.14], "Al in a cycle": [0, 0, 0, 0, 0.021, 0.28, 2.8], "Cu from the precursor alone, with no sink for its carbon": [0, 0, 0, 0, 0, 0, 0], "Cu from the precursor alone, if its residues can form solids, and its carbon graphite, with no barrier": [0, 0, 0, 0, 0, 0, 0.014], "atoms from Al(CH3)3 alone, in one dose after a long exposure of the clean face": [0, 0, 0, -0.021, 0.0055, 0.28, 2.8], "where_the_layer_swings_from_cycle_to_cycle_so_that_the_last_ones'_mean_is_given": "500 °C", "C left in broken ligands by its first dose": [6.3, 5.8, 5.5, 5.2, 5.1, 5.1, 5.0], "at_350_°C_where_the_cycles_give_no_growth": {"left_on_each_nm2": {"Al*": 10, "F*": 6.2, "O*": 3.3, "Al(hfac)(CH3)*": 1.5}, "most_limiting_step": "None was confirmed. Making Al* + hfac* → Al(hfac)* ten times faster both ways raises the growth a few cycles later from 0.14 to 0.3, the most of 11 tried that pile up no residue, but that gain fades. Over the last 20 of 200 more cycles the mean growth is 0.18 with that haste, and 0.13 without. No other step was followed so long."}}, "RPBE": {"outcomes": {"50 to 275 °C": "no growth of CuAl, with solid Al2O3 favoured", "300 °C": "no growth of CuAl, with solid C favoured; the co-reactant by itself, from the clean face, goes on depositing its own metal", "325 to 350 °C": "the cycles deposit an excess of the co-reactant's metal, with solid Al2O3 favoured; the co-reactant by itself, from the clean face, goes on depositing its own metal", "375 to 425 °C": "the cycles deposit an excess of the co-reactant's metal, with solid C favoured; the co-reactant by itself, from the clean face, goes on depositing its own metal", "450 to 500 °C": "the cycles deposit an excess of the co-reactant's metal, with solid Al2O3 favoured; the co-reactant by itself, from the clean face, goes on depositing its own metal", "525 to 600 °C": "the cycles deposit an excess of the co-reactant's metal, off the film's composition, with solid Al2O3 favoured; the co-reactant by itself, from the clean face, goes on depositing its own metal", "625 to 650 °C": "the cycles deposit an excess of the co-reactant's metal, off the film's composition; the co-reactant by itself, from the clean face, goes on depositing its own metal"}, "°C": [100, 150, 200, 250, 300, 350, 400], "Cu in a cycle": [0, 0, 0, 0, 0, 0, 0.0096], "Al in a cycle": [0, 0, 0, 0.011, 0.28, 3.4, 28], "Cu from the precursor alone, with no sink for its carbon": [0, 0, 0, 0, 0, 0, 0], "Cu from the precursor alone, if its residues can form solids, and its carbon graphite, with no barrier": [0, 0, 0, 0, 0, 0, 0], "atoms from Al(CH3)3 alone, in one dose after a long exposure of the clean face": [0, 0, 0, 0.013, 0.27, 3.4, 28], "still_changing_in_the_last_cycle": "275 and 475 to 500 °C", "C left in broken ligands by its first dose": [3.8, 3.7, 3.7, 3.6, 3.6, 3.5, 3.4], "at_300_°C_where_the_cycles_give_no_growth": {"left_on_each_nm2": {"Al*": 6.4, "F*": 4.9, "O*": 1.8, "CHCC*": 0.39}, "most_limiting_step": "The face is still slowly filling with F and O, of which the doses remove less than they bring."}}, "rev-vdW-DF2, if every adsorbate crowds every other": {"50 to 325 °C": "no growth of CuAl, with solid Al2O3 favoured", "350 °C": "no growth of CuAl, with solid C favoured; the co-reactant by itself, from the clean face, goes on depositing its own metal", "375 to 650 °C": "no growth of CuAl, with solid Al2O3 favoured; the co-reactant by itself, from the clean face, goes on depositing its own metal"}}, "one_simulated_cycle": {"about": "Cycle 100 of rev-vdW-DF2's simulation at 400 °C, on each nm². Only the largest amounts are given.", "doses": [{"dose": "Cu(hfac)(vtms)", "gases_given_off_less_taken_up": {"Cu(hfac)(vtms)(g)": -0.014, "vtms(g)": 0.014}, "left_after_its_purge": {"Al*": 8.4, "O*": 8.2, "Al(hfac)(CH3)*": 0.73, "Al(hfac)*": 0.055}, "change_in_solids": {"Al(s)": -0.032}}, {"dose": "Al(CH3)3", "gases_given_off_less_taken_up": {"CH3(g)": 11, "Al(CH3)3(g)": -3.6, "AlH(CH3)2(g)": 0.015, "Al(hfac)(CH3)2(g)": 0.0089}, "left_after_its_purge": {"Al*": 8.4, "O*": 8.2, "Al(hfac)(CH3)*": 0.77}, "change_in_solids": {"Al(s)": 3.6}}, {"dose": "H2", "gases_given_off_less_taken_up": {"H2(g)": -0.018, "HF(g)": 0.013, "CH3(g)": 0.012}, "left_after_its_purge": {"Al*": 8.4, "O*": 8.2, "Al(hfac)(CH3)*": 0.74}, "change_in_solids": {}}], "atoms_still_piling_up_in_each_cycle": {"F": 0.015, "C": 0.015, "H": 0.0097, "O": 0.005}}, "simulated_window_up_to_400_°C": {"rev-vdW-DF2": "none", "r²SCAN+rVV10": "none", "optB88-vdW": "none", "RPBE": "none", "agreement": "No functional has one.", "rev-vdW-DF2, if every adsorbate crowds every other": "none", "rev-vdW-DF2, if the steps whose tops weren't found have no barrier": "none"}}